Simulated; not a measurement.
{"formula": "Sc2PdZn6", "space_group": "C2/m", "property": "electric field gradients and quadrupole couplings", "method": {"name": "r²SCAN", "program": "our DFT code", "known_error": "In our tests on 74 crystals, 83 quadrupole couplings of various elements lay typically 10% from the measured ones, and within 25% four times in five, though small ones can be far off."}, "notes": ["The gradients are for atoms at rest. Vzz is the tensor's principal value of largest size. A coupling is the size of eQVzz/h, for the isotope's tabulated quadrupole moment Q (Stone, IAEA, INDC(NDS)-0833, 2021). A site's number counts its element's sites in the structure's order.", "The gradient at Pd is what is left of large parts that cancel. In our repeats of gradients over 0.3 × 10²¹ V/m² that passed our other checks, our DFT code's and VASP's sizes differed by over a quarter at 3 of 36 sites of Pd and 12 of 55 of Pt."], "caution": "Some of these results are doubtful; see the notes after them.", "values": {"sites": {"Sc": {"Vzz_1e21_V_per_m2": 1.71, "asymmetry": 0.49, "Vzz_axis": "at 80° to its shortest bond (to Zn)", "isotope": "45Sc", "quadrupole_coupling_size_MHz": 9.1, "highest_NQR_line_MHz": 1.9}, "Pd": {"Vzz_1e21_V_per_m2": 1.69, "asymmetry": 0.41, "isotope": "105Pd", "quadrupole_coupling_size_MHz": 27.0, "highest_NQR_line_MHz": 7.84}, "Zn1": {"Vzz_1e21_V_per_m2": 3.54, "asymmetry": 0.34, "isotope": "67Zn", "quadrupole_coupling_size_MHz": 10.4, "highest_NQR_line_MHz": 3.06}, "Zn2": {"Vzz_1e21_V_per_m2": 2.03, "asymmetry": 0.73, "isotope": "67Zn", "quadrupole_coupling_size_MHz": 5.98, "highest_NQR_line_MHz": 1.65}}}, "structure": {"cell": {"a": 9.015, "b": 5.593, "c": 5.8, "beta": 95.77}, "sites": [["Sc", "4i", 0.3361, 0, 0.1324], ["Pd", "2a", 0, 0, 0], ["Zn", "4i", 0.1607, 0, 0.6802], ["Zn", "8j", 0.1001, 0.2717, 0.3411]], "relaxed_in": "r²SCAN", "starting_structure": "a calculated one from the Alexandria database"}, "ground_state": {"method": "r²SCAN", "program": "our DFT code", "energy_above_hull_meV_per_atom": 57, "magnetic_order": "none"}, "notes_on_the_results": {"notes": ["At Pd, Zn1 and Zn2, a coarser mesh of k-points may change the gradient by up to a quarter, or by 0.04 × 10²¹ V/m² where it is small."]}, "run_times": {"this_property": ["Our DFT code, r²SCAN single point with electric field gradients, 2 runs (9 atoms): 19 s (1,296 k-points) and 42 s (2,646 k-points) on 16 vCPUs (AMD EPYC)."]}}